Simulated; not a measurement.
{"formula": "Cr4V2O9", "space_group": "P-3c1", "property": "infrared spectrum", "method": {"name": "r²SCAN+U (U = 1 eV on Cr and 1 eV on V), from the harmonic vibrations at Γ and the Born charges, with those charges from Berry phases, and with the electronic permittivity in HSE06", "program": "dft", "known_error": "In our tests of r²SCAN on 200 measured infrared and Raman lines of 41 crystals, half of the frequencies were within 1.6% and nine in ten within 7%, soft ones worst, but no intensity was compared with a measurement; none of those tests was on a magnet."}, "notes": ["In our tests HSE06's electronic permittivity was 5% below the measured one in MnO, and 7 to 25% below PBEsol+U's in four oxides.", "By symmetry, the optical modes are 7A1g + 15Eg, seen in Raman spectra alone; 7A2u + 14Eu, seen in infrared spectra alone; and 7A1u + 8A2g, seen in neither.", "Only a few kinds of bond are examined in naming a mode's motion, so it may also stretch others.", "The lines are at their harmonic, transverse frequencies. Stability away from Γ wasn't calculated. Intensities are areas, averaged over directions and for a mole of the formula as it's written. A relative one has the largest as 100, and is null where symmetry forbids the line. Brackets give the direction of the field that is absorbed. Only the main shares of the kinetic energy are given.", "The remaining notes are on the crystal's structure and ground state.", "In our tests on oxides, the gap in r²SCAN with a U missed measured ones by 0.5 eV on average, and was about as often too wide as too narrow.", "r²SCAN+U can choose the wrong magnetic order, or give one to a crystal that really has none."], "values": {"infrared_active_lines": 21, "strongest_line_cm-1": 504, "its_intensity_km_per_mol": 5401, "total_intensity_km_per_mol": 13806, "highest_polar_longitudinal_frequency_cm-1": 740, "lines": [{"frequency_cm-1": 97, "symmetry": "Eu (⊥ c)", "relative_intensity": 0, "raman_active": false, "kinetic_energy": "Cr 47%, O 33%, V 20%"}, {"frequency_cm-1": 117, "symmetry": "Eg", "relative_intensity": null, "raman_active": true, "kinetic_energy": "Cr 45%, O 28%, V 27%"}, {"frequency_cm-1": 184, "symmetry": "A1u", "relative_intensity": null, "raman_active": false, "kinetic_energy": "Cr 66%, O 33%"}, {"frequency_cm-1": 189, "symmetry": "A2g", "relative_intensity": null, "raman_active": false, "kinetic_energy": "V 46%, O 29%, Cr 26%"}, {"frequency_cm-1": 204, "symmetry": "Eu (⊥ c)", "relative_intensity": 3, "raman_active": false, "kinetic_energy": "Cr 72%, O 24%"}, {"frequency_cm-1": 222, "symmetry": "Eg", "relative_intensity": null, "raman_active": true, "kinetic_energy": "V 50%, Cr 29%, O 21%"}, {"frequency_cm-1": 224, "symmetry": "A2u (∥ c)", "relative_intensity": 1, "raman_active": false, "kinetic_energy": "V 63%, Cr 29%"}, {"frequency_cm-1": 237, "symmetry": "A2g", "relative_intensity": null, "raman_active": false, "kinetic_energy": "Cr 58%, V 38%"}, {"frequency_cm-1": 252, "symmetry": "A1g", "relative_intensity": null, "raman_active": true, "kinetic_energy": "Cr 86%"}, {"frequency_cm-1": 272, "symmetry": "Eg", "relative_intensity": null, "raman_active": true, "kinetic_energy": "Cr 46%, V 38%, O 16%"}, {"frequency_cm-1": 278, "symmetry": "A2g", "relative_intensity": null, "raman_active": false, "kinetic_energy": "Cr 88%"}, {"frequency_cm-1": 290, "symmetry": "Eu (⊥ c)", "relative_intensity": 0, "raman_active": false, "kinetic_energy": "Cr 57%, V 40%"}, {"frequency_cm-1": 292, "symmetry": "A1u", "relative_intensity": null, "raman_active": false, "kinetic_energy": "V 53%, Cr 37%"}, {"frequency_cm-1": 300, "symmetry": "Eu (⊥ c)", "relative_intensity": 1, "raman_active": false, "kinetic_energy": "Cr 38%, O 36%, V 26%"}, {"frequency_cm-1": 300, "symmetry": "A1g", "relative_intensity": null, "raman_active": true, "kinetic_energy": "Cr 73%, V 21%"}, {"frequency_cm-1": 300, "symmetry": "Eg", "relative_intensity": null, "raman_active": true, "kinetic_energy": "Cr 58%, V 22%, O 20%"}, {"frequency_cm-1": 329, "symmetry": "Eg", "relative_intensity": null, "raman_active": true, "kinetic_energy": "O 68%, Cr 24%"}, {"frequency_cm-1": 332, "symmetry": "Eu (⊥ c)", "relative_intensity": 3, "raman_active": false, "kinetic_energy": "V 46%, Cr 41%"}, {"frequency_cm-1": 343, "symmetry": "A2u (∥ c)", "relative_intensity": 1, "raman_active": false, "kinetic_energy": "Cr 71%, O 27%"}, {"frequency_cm-1": 349, "symmetry": "Eg", "relative_intensity": null, "raman_active": true, "kinetic_energy": "O 60%, Cr 40%"}, {"frequency_cm-1": 352, "symmetry": "Eg", "relative_intensity": null, "raman_active": true, "kinetic_energy": "Cr 65%, O 29%"}, {"frequency_cm-1": 369, "symmetry": "A1g", "relative_intensity": null, "raman_active": true, "kinetic_energy": "V 61%, O 25%"}, {"frequency_cm-1": 377, "symmetry": "Eu (⊥ c)", "relative_intensity": 5, "raman_active": false, "kinetic_energy": "O 64%, V 26%"}, {"frequency_cm-1": 385, "symmetry": "Eg", "relative_intensity": null, "raman_active": true, "kinetic_energy": "O 49%, Cr 38%"}, {"frequency_cm-1": 388, "symmetry": "A2u (∥ c)", "relative_intensity": 21, "raman_active": false, "kinetic_energy": "O 81%, Cr 18%"}, {"frequency_cm-1": 399, "symmetry": "Eu (⊥ c)", "relative_intensity": 2, "raman_active": false, "kinetic_energy": "O 78%, Cr 22%", "motion": "stretches Cr–O"}, {"frequency_cm-1": 402, "symmetry": "Eg", "relative_intensity": null, "raman_active": true, "kinetic_energy": "O 54%, Cr 28%, V 18%"}, {"frequency_cm-1": 406, "symmetry": "A2g", "relative_intensity": null, "raman_active": false, "kinetic_energy": "O 85%"}, {"frequency_cm-1": 406, "symmetry": "A1u", "relative_intensity": null, "raman_active": false, "kinetic_energy": "O 75%, Cr 24%"}, {"frequency_cm-1": 407, "symmetry": "Eu (⊥ c)", "relative_intensity": 11, "raman_active": false, "kinetic_energy": "O 88%"}, {"frequency_cm-1": 429, "symmetry": "A1u", "relative_intensity": null, "raman_active": false, "kinetic_energy": "Cr 54%, V 40%"}, {"frequency_cm-1": 436, "symmetry": "A2u (∥ c)", "relative_intensity": 0, "raman_active": false, "kinetic_energy": "O 78%"}, {"frequency_cm-1": 437, "symmetry": "A1g", "relative_intensity": null, "raman_active": true, "kinetic_energy": "O 76%, Cr 18%"}, {"frequency_cm-1": 440, "symmetry": "Eu (⊥ c)", "relative_intensity": 13, "raman_active": false, "kinetic_energy": "O 92%"}, {"frequency_cm-1": 442, "symmetry": "Eg", "relative_intensity": null, "raman_active": true, "kinetic_energy": "O 97%"}, {"frequency_cm-1": 444, "symmetry": "A2g", "relative_intensity": null, "raman_active": false, "kinetic_energy": "O 98%"}, {"frequency_cm-1": 481, "symmetry": "Eu (⊥ c)", "relative_intensity": 4, "raman_active": false, "kinetic_energy": "O 79%, Cr 18%", "motion": "stretches Cr–O"}, {"frequency_cm-1": 487, "symmetry": "Eg", "relative_intensity": null, "raman_active": true, "kinetic_energy": "O 92%", "motion": "stretches Cr–O"}, {"frequency_cm-1": 504, "symmetry": "Eu (⊥ c)", "relative_intensity": 100, "raman_active": false, "kinetic_energy": "O 82%", "motion": "stretches Cr–O and V–O"}, {"frequency_cm-1": 506, "symmetry": "Eg", "relative_intensity": null, "raman_active": true, "kinetic_energy": "O 87%", "motion": "stretches Cr–O and V–O"}, {"frequency_cm-1": 519, "symmetry": "A2u (∥ c)", "relative_intensity": 61, "raman_active": false, "kinetic_energy": "O 87%", "motion": "stretches Cr–O"}, {"frequency_cm-1": 528, "symmetry": "A1g", "relative_intensity": null, "raman_active": true, "kinetic_energy": "O 94%", "motion": "stretches Cr–O"}, {"frequency_cm-1": 561, "symmetry": "A1u", "relative_intensity": null, "raman_active": false, "kinetic_energy": "O 97%", "motion": "stretches V–O and Cr–O"}, {"frequency_cm-1": 566, "symmetry": "A2g", "relative_intensity": null, "raman_active": false, "kinetic_energy": "O 95%", "motion": "stretches Cr–O"}, {"frequency_cm-1": 575, "symmetry": "Eg", "relative_intensity": null, "raman_active": true, "kinetic_energy": "O 92%", "motion": "stretches Cr–O"}, {"frequency_cm-1": 581, "symmetry": "Eu (⊥ c)", "relative_intensity": 20, "raman_active": false, "kinetic_energy": "O 91%", "motion": "stretches Cr–O"}, {"frequency_cm-1": 585, "symmetry": "Eg", "relative_intensity": null, "raman_active": true, "kinetic_energy": "O 93%", "motion": "stretches Cr–O"}, {"frequency_cm-1": 590, "symmetry": "A1g", "relative_intensity": null, "raman_active": true, "kinetic_energy": "O 97%", "motion": "stretches Cr–O and V–O"}, {"frequency_cm-1": 590, "symmetry": "Eu (⊥ c)", "relative_intensity": 6, "raman_active": false, "kinetic_energy": "O 91%", "motion": "stretches Cr–O"}, {"frequency_cm-1": 595, "symmetry": "Eg", "relative_intensity": null, "raman_active": true, "kinetic_energy": "O 95%", "motion": "stretches Cr–O"}, {"frequency_cm-1": 595, "symmetry": "Eu (⊥ c)", "relative_intensity": 3, "raman_active": false, "kinetic_energy": "O 94%", "motion": "stretches Cr–O"}, {"frequency_cm-1": 607, "symmetry": "A2u (∥ c)", "relative_intensity": 0, "raman_active": false, "kinetic_energy": "O 98%", "motion": "stretches Cr–O"}, {"frequency_cm-1": 612, "symmetry": "A1u", "relative_intensity": null, "raman_active": false, "kinetic_energy": "O 100%", "motion": "stretches Cr–O"}, {"frequency_cm-1": 672, "symmetry": "A2g", "relative_intensity": null, "raman_active": false, "kinetic_energy": "O 98%", "motion": "stretches Cr–O"}, {"frequency_cm-1": 680, "symmetry": "A2u (∥ c)", "relative_intensity": 0, "raman_active": false, "kinetic_energy": "O 90%", "motion": "stretches Cr–O"}, {"frequency_cm-1": 688, "symmetry": "A1g", "relative_intensity": null, "raman_active": true, "kinetic_energy": "O 91%", "motion": "stretches Cr–O and V–O"}, {"frequency_cm-1": 692, "symmetry": "A2g", "relative_intensity": null, "raman_active": false, "kinetic_energy": "O 81%", "motion": "stretches Cr–O and V–O"}, {"frequency_cm-1": 701, "symmetry": "A1u", "relative_intensity": null, "raman_active": false, "kinetic_energy": "O 79%, Cr 17%", "motion": "stretches Cr–O"}]}, "structure": {"cell": {"a": 4.987, "c": 13.743}, "sites": [["Cr", "4d", "1/3", "2/3", 0.0134], ["Cr", "4d", "1/3", "2/3", 0.3186], ["V", "4c", 0, 0, 0.1491], ["O", "6f", 0.3064, 0, 0.25], ["O", "12g", 0.0268, 0.3635, 0.9174]], "relaxed_in": "r²SCAN+U (U = 1 eV on Cr and 1 eV on V)", "starting_structure": "a calculated one from the Alexandria database"}, "ground_state": {"method": "r²SCAN+U", "program": "dft", "energy_above_hull_meV_per_atom": 8, "magnetic_order": "antiferromagnetic"}, "notes_on_the_results": {"notes": ["The Born charges, as means over directions and each element's atoms, are 3.35 for Cr, 3.67 for V and −2.30 for O. A line's dipole needn't follow from the mean Born charges, since their principal values run from −3.22 to −1.31 for O."]}, "run_times": {"this_property": ["r²SCAN+U finite-difference Γ-point phonons with their ground state (30 atoms, 144 k-points, spin-polarised): 79 min on 16 vCPUs (Intel Xeon).", "r²SCAN+U single point with Berry-phase polarisation, 16 runs (30 atoms, 192 k-points, spin-polarised): 51 s to 5.1 min each on 16 vCPUs (Intel Xeon), summing to 62 min.", "HSE06 single point (30 atoms, 36 k-points, spin-polarised): 5.5 min on 16 vCPUs (Intel Xeon).", "HSE06 DFPT permittivity and Born charges with their ground state (30 atoms, 36 k-points, further k-points of its own for the field's response, spin-polarised): 12 min on 32 vCPUs (Intel Xeon).", "Together these used 45 vCPU-hours."]}}